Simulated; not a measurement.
{"series": "Loss of H from MH3(NEt2) as a radical, in the gas", "what_changes": "the central atom, M", "about": "These values are gathered from the members' own records, and the series may have further members that aren't given here. A pair of members is compared in the methods that have both. The methods disagree on it if two put it in opposite orders, each by more than any stated margin, and it's otherwise too close to tell if one is within that margin. Signs are counted likewise. A percentage is null where the mean size is within the margin. Agreement between methods doesn't show that they're right.", "quantities": [{"quantity": "the reaction's enthalpy at 298 K, in kJ/mol", "methods_and_checks": ["Single points, in Gaussian bases, on PBE0-D3(BJ) structures, with shared vibrational and spin–orbit terms. CCSD(T) is in a triple-zeta basis, with MP2's correction to quadruple zeta. A member may never have been made. The check that follows covers only the members that are marked as within it. On 36 measured main-group bond enthalpies (nearly all to H, halogens or alkyls, and none of them to Ga or In), ωB97M-V is off by a mean of 10 kJ/mol (3.1%), and passes the marks that were set beforehand."], "members": [{"member": "SiH3(NEt2)", "note": "It's within the check.", "ωB97M-V": 373.9, "PBE0-D3(BJ)": 350.2, "r²SCAN-D4": 350.5, "ωB97M(2)": 373.4, "CCSD(T)": 372.1}, {"member": "GeH3(NEt2)", "note": "It's within the check.", "ωB97M-V": 328.7, "PBE0-D3(BJ)": 314.5, "r²SCAN-D4": 312.8, "ωB97M(2)": 333.3, "CCSD(T)": 335.5}, {"member": "SnH3(NEt2)", "note": "It's within the check.", "ωB97M-V": 299.1, "PBE0-D3(BJ)": 281.8, "r²SCAN-D4": 277.1, "ωB97M(2)": 300.8, "CCSD(T)": 301.0}], "agreement": {"margin": 4.0, "all methods": {"on_each_member's_sign": {"agree": 3, "disagree": 0}, "on_each_pair's_order": {"agree": 3, "disagree": 0}}, "PBE0-D3(BJ) against ωB97M-V": {"on_each_member's_sign": {"agree": 3, "disagree": 0}, "on_each_pair's_order": {"agree": 3, "disagree": 0}, "mean_difference": -18.4, "mean_absolute_difference_as_percent_of_the_mean_size": 5.5, "mean_absolute_difference_in_changes_between_members_as_percent_of_their_mean_size": 12.7}, "r²SCAN-D4 against ωB97M-V": {"on_each_member's_sign": {"agree": 3, "disagree": 0}, "on_each_pair's_order": {"agree": 3, "disagree": 0}, "mean_difference": -20.4, "mean_absolute_difference_as_percent_of_the_mean_size": 6.1, "mean_absolute_difference_in_changes_between_members_as_percent_of_their_mean_size": 10.0}, "ωB97M(2) against ωB97M-V": {"on_each_member's_sign": {"agree": 3, "disagree": 0}, "on_each_pair's_order": {"agree": 3, "disagree": 0}, "mean_difference": 1.93, "mean_absolute_difference_as_percent_of_the_mean_size": 0.7, "mean_absolute_difference_in_changes_between_members_as_percent_of_their_mean_size": 6.8}, "CCSD(T) against ωB97M-V": {"on_each_member's_sign": {"agree": 3, "disagree": 0}, "on_each_pair's_order": {"agree": 3, "disagree": 0}, "mean_difference": 2.3, "mean_absolute_difference_as_percent_of_the_mean_size": 1.0, "mean_absolute_difference_in_changes_between_members_as_percent_of_their_mean_size": 11.5}}}, {"quantity": "the length of the bond that breaks, in Å", "methods_and_checks": ["Relaxed in PBE0-D3(BJ), in the DFT code. On 33 measured gas-phase bond lengths, PBE0-D3(BJ) is off by a mean of 0.009 Å (0.5%), and passes the marks that were set beforehand."], "members": [{"member": "SiH3(NEt2)", "PBE0-D3(BJ)": 1.497}, {"member": "GeH3(NEt2)", "PBE0-D3(BJ)": 1.54}, {"member": "SnH3(NEt2)", "PBE0-D3(BJ)": 1.719}]}]}